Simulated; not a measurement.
{"formula": "BaCeCuTeS2", "space_group": "Cmcm", "property": "band gap", "method": {"name": "HSE06, without phonons or spin–orbit coupling", "program": "dft", "known_error": "We have no test on such magnets, and in our tests on 44 magnetic insulators of 3d metals HSE06 missed the measured gap by 0.7 eV on average."}, "notes": ["Whether the gap is direct is judged in the zone of the magnetic cell, which is twice as large as the crystal's primitive cell and folds its bands.", "Spin–orbit coupling, which is left out, splits a partly filled f shell, and may change this gap markedly.", "The remaining notes are on the crystal's structure and ground state.", "r²SCAN leaves the 4f electron of trivalent Ce at the Fermi level, which can make an insulator a metal. A partly filled 4f shell has several states in r²SCAN, and a calculation can end in one that is up to 0.1 eV per atom above the lowest.", "r²SCAN+rVV10 can choose the wrong magnetic order, or give one to a crystal that really has none."], "caution": "The crystal's structure or ground state is in some doubt; see the notes after the results.", "structure": {"cell": {"a": 4.204, "b": 14.313, "c": 11.456}, "sites": [["Ba", "4c", 0, 0.22, 0.25], ["Ce", "4a", 0, 0, 0], ["Cu", "4c", 0, 0.5227, 0.25], ["Te", "4c", 0, 0.9099, 0.25], ["S", "8f", 0, 0.382, 0.585]], "relaxed_in": "r²SCAN+rVV10", "starting_structure": "a calculated one from the Open Quantum Materials Database"}, "values": {"band_gap_eV": 1.67, "gap_type": "indirect", "least_direct_gap_eV": 1.74, "band_gap_with_spin_orbit_eV": null}, "ground_state": {"method": "r²SCAN+rVV10", "program": "dft", "energy_above_hull_meV_per_atom": 54, "band_gap_eV": 0.54, "band_gap_with_spin_orbit_eV": 0.5, "magnetic_order": "antiferromagnetic", "kind_of_order_is_decided_in_this_method": false}, "notes_on_the_results": {"notes": ["HSE06 with spin–orbit coupling isn't set up here for magnets. The change that the coupling makes in r²SCAN+rVV10 would leave a gap of 1.63 eV, but what it does to this partly filled shell there needn't hold in HSE06.", "The remaining notes are on the crystal's structure and ground state.", "The magnetic order is undecided, since the lowest states are too close to rank with confidence.", "The gap depends on the order: in r²SCAN+rVV10 and on the same k-points, another state, with a net moment of 1.0 μB per formula unit, has a gap that is 0.07 eV narrower."]}, "run_times": {"this_property": ["HSE06 single point with band energies, with its SCF unconverged, 2 runs (24 atoms, 12 k-points, bands at 7 k-points, spin-polarised): 2.5 to 6.9 min each on 32 vCPUs (Intel Xeon).", "PBEsol+U single point, 2 runs (24 atoms, 4 k-points, spin-polarised): 32 s to 9.3 min each on 4 vCPUs (Intel Xeon).", "PBEsol+U search for the lowest filling of the orbitals (24 atoms, 4 k-points, spin-polarised, light settings): 4.8 min on 4 vCPUs (Intel Xeon).", "HSE06 single point with band energies (24 atoms, 12 k-points, bands at 7 k-points, spin-polarised): 27 min on 32 vCPUs (Intel Xeon).", "Together these used 20 vCPU-hours."]}}